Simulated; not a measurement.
{"property": "capture of carriers at a defect's level", "host": "diamond", "formula": "C", "space_group": "Fd-3m", "defect": "Pd on a site of C", "symbol": "Pd_C", "level": "(+2/+1)", "series": ["Capture at the levels of Pd_C in diamond", "Capture at the (+2/+1) level of Pd_C in diamond, alone and with a neighbouring defect", "Capture at the (+2/+1) level of defects on a site of C in diamond", "Capture at the (+2/+1) level of Pd on a group-IV site, in several hosts"], "method": "Every value is calculated by DFT, and not measured, in our plane-wave PAW DFT code. Each is under its method's name: the screened hybrid HSE06; DD-r²SCAN, which is r²SCAN with a share of 1/ε∞ = 0.173 of unscreened exact exchange; the middle-range hybrid HISS; or plain r²SCAN, whose gap is too narrow. The cell has 216 sites, on r²SCAN's lattice, with a shifted 2×2×2 k-mesh and smooth cutoffs centred on 390 eV (HSE06, DD-r²SCAN, HISS and r²SCAN). Each charge's start came from a search of many sites, shapes and spins in r²SCAN and HSE06. HSE06 relaxed those starts. To find two states that a downhill path joins, one charge's structure is then given the other charge and relaxed. Each method relaxed both states at those spins, and followed each along the line through the minima, with closed shells kept unpolarised. Lower electronic states were searched for at both minima's structures, and not at the other points. The points take a looser SCF tolerance than the default, which moved a test's energy by under 0.2 meV. Where the carrier leaves its orbital on the defect, the difference of the two curves is extended as a straight line. Levels have Kumagai and Oba's correction (Phys. Rev. B 89, 195205), and count from that method's own band edges. Cross-sections follow Alkauskas, Yan and Van de Walle (Phys. Rev. B 90, 075202), on each method's anharmonic curves. All take HSE06's electron–phonon coupling with the bands within 26 meV of the edge, uncorrected for the cell's charge, and a point charge's Sommerfeld factor at HSE06's harmonic mean mass. That analysis is by our own code. There is no spin–orbit coupling, dispersion term, vibrational entropy or narrowing of the gap by vibrations.", "lab_check": {"result": "This kind missed most of the marks that were set before it was compared with measurements. Only its levels passed. The figures are HSE06's, mostly for Si, Ge and GaN, and no gate oxide or silicon nitride was checked.", "levels": "Passed in HSE06 and DD-r²SCAN, and missed in the other two. 55 of 57 were found, and missed by 0.13 eV on average (10% of the gap), and by up to 0.67. DD-r²SCAN's missed by 0.13, HISS's by 0.18 and r²SCAN's by 0.28. Differences within a host missed by 0.14 eV, which is 90% of their mean size, though those over 0.2 eV had the right sign in 93% of pairs. The only three in oxides (Ga₂O₃ and ZnO) were all about 0.4 eV too shallow (34 to 71% of their depth). HSE06's gaps of GaN and AlN are 8% too narrow, and the other hybrids' 5 to 16% too wide. Oxides' gaps may be further off.", "relaxation_energies": "Missed. 20 were too large by 0.17 eV on average (53% of the measured mean), as an offset and not a factor, and the other hybrids' were larger still. In GaN about 0.07 eV of that comes from how the measured ones are defined. Changes within a host were good to 28%, and those over 0.1 eV had the right sign in 96% of pairs. Ten phonon energies were 37% too low, largely as they leave out the ions beyond the cell.", "light": "Missed. All 16 energies were too low, by 0.45 eV on average (17%; DD-r²SCAN's missed by 12% and HISS's by 11%) and by up to 1.3 in ZnO, though changes over 0.2 eV within a host all had the right sign. Ten widths in GaN were within 11% on average, but their order was unreliable.", "cross_sections": "Missed badly. 30 of 44 got a value. The 16 that release under three times their relaxation energy were off by a median factor of 10, and by up to 10⁵. The other 14 were off by a median factor of about 6,000, and by up to 10¹⁰ or more, nearly all too low, as were all 7 at attractive centres.", "barriers": "Missed. The cross-sections' own had a value for only 11, which missed by 0.02 eV on average, or as much as their size. Of the 16 classical barriers on the curves, 8 were under 0.1 eV, and the rest were 0.12 to 2.3 eV. So a high barrier or a small cross-section here doesn't show that the real capture is slow."}, "known_error": "A random sample, of 69 levels of 25 defects, was repeated in HSE06 in a cell about twice as large, at one k-point. In gaps over 2 eV the levels moved by 0.3% of the gap on average, the relaxation energies by 1.5% of their mean and the barriers by 5% of theirs. In narrower gaps those were 1.3%, 7% and 27%, the last mostly in a few cases. Cross-sections typically moved under twofold, but at worst by over 10⁵ (in Ge). By the later, fuller set of those repeats, about one in nine distances between the minima, and one in seven Huang–Rhys factors, moved by 10% or more. Searching 26 crossings in all coordinates changed their barriers by about 20% of their mean, and lowered 5 by over 0.1 eV. In a small cell, VASP's HSE06 repeated 172 sums of the two relaxation energies to 0.3% of their mean in the wider gaps, and to 0.5% in the narrower. In one more it ended in another electronic state, and was 55% higher. A barrier that rests on an extended curve is rough. Searching 47 defects again, with three times the random moves, found a state that was over 0.1 eV lower at 5 of their 154 stable charges (3%), all in oxides.", "definitions": "Q is the mass-weighted distance along the straight line from the higher charge's minimum (x = 0) to the lower's (x = 1). A charge's relaxation energy is its energy at the other's structure above its own minimum. Its phonon energy is from the cell's curvature along Q about that minimum, and its Huang–Rhys factor counts the phonons in its relaxation. A barrier on the curves is the least classical energy at which the two states meet, with the carrier at its band's edge. Tunnelling or a crossing off the line can make a real activation energy far lower, and a repulsive centre's field adds to it. Marcus's is (released − λ)²/4λ, for the mean relaxation energy λ, where the two are within twofold. A capture is inverted if it releases more than the final charge's relaxation energy. Light's energies are vertical ones, between the level and that band's edge. They're given where they lie in the gap and both charges keep the carrier on the defect, and don't show that it glows. A width is at half height, for a Gaussian. It takes one vibration along the line for all those in the cell, and so is narrower than they would give wherever soft and stiff ones both take part. A cross-section is for direct capture by many phonons alone, into one final structure, and is the coefficient over √(3kT/m), with the density-of-states mass. It leaves out capture through excited or hydrogen-like states, other vibrations, Auger capture and light, so a real one can be far larger. The carrier is taken to be in its band, though many oxides trap holes by themselves. A host's atom between the sites, with an empty site beside it, has sometimes just swung aside by about 1 Å, with its bonds whole. A small v is a vacancy.", "notes_with_values_in_HSE06_unless_they_name_another_method": ["Some of these results are doubtful; see the notes after them."], "band_gap_eV": {"HSE06": 5.29, "DD-r²SCAN": 5.59, "HISS": 6.02, "r²SCAN": 4.36}, "level_above_valence_band_eV": {"HSE06": 0.95, "DD-r²SCAN": 1.06, "HISS": 1.11, "r²SCAN": 0.64}, "distance_between_the_minima_u½Å": {"HSE06": 1.33, "DD-r²SCAN": 1.34, "HISS": 1.42, "r²SCAN": 1.23}, "longest_move_of_an_atom_Å": {"HSE06": 0.12, "DD-r²SCAN": 0.12, "HISS": 0.13, "r²SCAN": 0.11}, "states": [{"charge": 2, "net_spin_μB": 0, "structure_in_HSE06": "One Pd lies on a 4-fold site of C, with 12 C at 1.85 to 2.57 Å. Only an atom's twelve nearest neighbours are counted, and others may be as near as the last.", "relaxation_energy_eV": {"HSE06": 0.26, "DD-r²SCAN": 0.28, "HISS": 0.3, "r²SCAN": 0.24}, "phonon_energy_meV": {"HSE06": 36, "DD-r²SCAN": 37, "HISS": 36, "r²SCAN": 37}, "Huang_Rhys_factor": {"HSE06": 7.3, "DD-r²SCAN": 7.6, "HISS": 8.3, "r²SCAN": 6.5}}, {"charge": 1, "net_spin_μB": 1, "structure_in_HSE06": "One Pd lies on a 4-fold site of C, with 12 C at 1.85 to 2.56 Å. Only an atom's twelve nearest neighbours are counted, and others may be as near as the last.", "relaxation_energy_eV": {"HSE06": 0.27, "DD-r²SCAN": 0.28, "HISS": 0.32, "r²SCAN": 0.22}, "phonon_energy_meV": {"HSE06": 36, "DD-r²SCAN": 37, "HISS": 37, "r²SCAN": 37}, "Huang_Rhys_factor": {"HSE06": 7.4, "DD-r²SCAN": 7.6, "HISS": 8.6, "r²SCAN": 5.9}}], "electron_capture": {"reaction": "Pd_C(+2) + e⁻ → Pd_C(+1)", "centre": "attractive", "energy_released_eV": {"HSE06": 4.34, "DD-r²SCAN": 4.52, "HISS": 4.91, "r²SCAN": 3.72}, "barrier_rests_on_an_extended_curve_in": "HSE06, DD-r²SCAN, HISS and r²SCAN", "barrier_on_the_curves_eV": {"HSE06": "over 2.5", "DD-r²SCAN": "over 2.5", "HISS": "over 2.5", "r²SCAN": "over 2.5"}, "Marcus's_barrier_eV": {"HSE06": "over 2.5", "DD-r²SCAN": "over 2.5", "HISS": "over 2.5", "r²SCAN": "over 2.5"}, "emitted_light_eV": {"HSE06": 4.07, "DD-r²SCAN": 4.24, "HISS": 4.59, "r²SCAN": 3.5}, "its_width_at_0_K_eV": {"HSE06": 0.23, "DD-r²SCAN": 0.23, "HISS": 0.25}, "absorbed_light_that_frees_the_carrier_eV": {"HSE06": 4.6, "DD-r²SCAN": 4.8, "HISS": 5.21, "r²SCAN": 3.96}, "doubts_on_the_cross_section": "In HSE06 the capture releases over three times its relaxation energy, where one vibration gives far too little, and other routes usually take over. An attractive centre often captures much faster through its hydrogen-like states.", "direct_multiphonon_cross_section_at_300_K_cm²": {"HSE06": "under 1e-24", "DD-r²SCAN": "under 1e-24", "HISS": "under 1e-24", "r²SCAN": "under 1e-24"}, "in_HSE06": {"coupling_eV_per_u½Å": 0.042, "coupling_taken_at": "Pd_C(+1)", "Sommerfeld_factor_at_300_K": 34.0}}, "hole_capture": {"reaction": "Pd_C(+1) + h⁺ → Pd_C(+2)", "centre": "repulsive", "energy_released_eV": {"HSE06": 0.95, "DD-r²SCAN": 1.06, "HISS": 1.11, "r²SCAN": 0.64}, "Marcus's_barrier_eV": {"HSE06": 0.45, "DD-r²SCAN": 0.55, "HISS": 0.53, "r²SCAN": 0.19}, "emitted_light_eV": {"HSE06": 0.69, "DD-r²SCAN": 0.78, "HISS": 0.81, "r²SCAN": 0.4}, "its_width_at_0_K_eV": {"HSE06": 0.22, "DD-r²SCAN": 0.23, "HISS": 0.23, "r²SCAN": 0.22}, "absorbed_light_that_frees_the_carrier_eV": {"HSE06": 1.22, "DD-r²SCAN": 1.34, "HISS": 1.43, "r²SCAN": 0.86}, "doubts_on_the_cross_section": "In HSE06 the capture releases over three times its relaxation energy, where one vibration gives far too little, and other routes usually take over.", "direct_multiphonon_cross_section_at_300_K_cm²": {"HSE06": 9.9e-24, "DD-r²SCAN": 1.1e-24, "HISS": "under 1e-24", "r²SCAN": 2.3e-20}, "in_HSE06": {"coupling_eV_per_u½Å": 0.038, "coupling_taken_at": "Pd_C(+1)", "Sommerfeld_factor_at_300_K": 0.00097, "coefficient_at_300_K_cm³_per_s": 1.5e-16, "cross_section_cm²": {"150 K": "under 1e-24", "450 K": 2.4e-22}, "its_activation_energy_near_300_K_eV": 0.2}}, "agreement_between_methods": {"the_level_lies": {"in the gap's lower half": "HSE06, DD-r²SCAN, HISS and r²SCAN"}, "the_lower_barrier_on_the_curves_is": {"the hole's": "HSE06, DD-r²SCAN, HISS and r²SCAN"}, "the_electron's_capture_is": {"inverted": "HSE06, DD-r²SCAN, HISS and r²SCAN"}, "the_hole's_capture_is": {"inverted": "HSE06, DD-r²SCAN, HISS and r²SCAN"}, "range_of_λ_among_the_hybrids_as_percent_of_its_mean": 15}, "atoms_in_HSE06": {"orbital_that_takes_the_carrier": "By Löwdin's projections at x = 0.5 and one k-point, which can make like atoms differ, it has 42% on C1 (mostly p) and 19% on Pd1 (mostly d), and 3% on the half of the atoms that is furthest from the defect.", "bonds_and_near_distances_that_change_most_Å_from_+2_to_+1": ["C5–Pd1 2.569 → 2.675", "C6–Pd1 2.569 → 2.675", "C8–Pd1 2.569 → 2.675", "C7–Pd1 2.569 → 2.506", "C9–Pd1 2.569 → 2.506", "C10–Pd1 2.569 → 2.507"], "columns": "atom | place at x = 0, in Å from the defect's middle | move to x = 1, in Å | moments at x = 0 and 1, in μB", "nearest_atoms": ["Pd1 | 0.00 0.00 0.00 | 0.06 -0.06 -0.06 | 0.00 0.23", "C1 | 1.07 -1.07 -1.07 | 0.07 -0.07 -0.07 | 0.00 0.32", "C2 | -1.07 -1.07 1.07 | 0.01 0.06 -0.01 | 0.00 0.02", "C3 | -1.07 1.07 -1.07 | 0.01 -0.01 0.06 | 0.00 0.02", "C4 | 1.07 1.07 1.07 | -0.06 -0.01 -0.01 | 0.00 0.02", "C5 | 0.01 1.82 1.82 | -0.01 0.01 0.01 | 0.00 0.01", "C6 | -1.82 1.82 -0.01 | -0.01 0.01 0.01 | 0.00 0.01", "C7 | 1.82 -0.01 -1.82 | 0.02 -0.01 -0.02 | 0.00 0.03", "C8 | -1.82 -0.01 1.82 | -0.01 0.01 0.01 | 0.00 0.01", "C9 | 0.01 -1.82 -1.82 | 0.01 -0.02 -0.02 | 0.00 0.03", "C10 | 1.82 -1.82 -0.01 | 0.02 -0.02 -0.01 | 0.00 0.03"]}, "curves_in_HSE06": {"columns": "x | Q in u½Å | the cell's energy in eV above its own minimum, of Pd_C(+2) | of Pd_C(+1). Brackets mark a point that the curve leaves out, as one charge's electrons are changing their state there or before it, and a dash one that wasn't obtained.", "points": ["-2.93 | -3.90 | 2.602 | –", "-2.18 | -2.90 | 1.408 | –", "-1.45 | -1.94 | 0.612 | –", "-0.72 | -0.96 | 0.147 | (0.295)", "0.00 | 0.00 | 0.000 | 0.269", "0.25 | 0.33 | 0.017 | 0.153", "0.50 | 0.67 | 0.066 | 0.068", "0.75 | 1.00 | 0.148 | 0.017", "1.00 | 1.33 | 0.262 | 0.000", "1.71 | 2.28 | 0.760 | 0.147", "2.43 | 3.24 | 1.537 | 0.615", "3.13 | 4.17 | 2.582 | 1.415", "3.84 | 5.12 | 3.972 | 2.612"]}, "host_crystal": {"primitive_cell_Å": ["0.0000 1.7799 -1.7799", "-1.7799 -1.7799 0.0000", "0.0000 1.7799 1.7799"], "supercell_matrix": [[-3, 0, 3], [-3, 0, -3], [-3, -6, -3]], "nearest_image_Å": 10.7, "means_over_directions_in_r²SCAN": {"optical_permittivity": 5.78, "static_permittivity": 5.78}, "masses_of_one_band_and_valley_in_HSE06": {"electron": {"density_of_states": 0.48, "harmonic_mean": 0.37}, "hole": {"density_of_states": 0.61, "harmonic_mean": 0.33}}}, "notes_on_the_results": {"notes_with_values_in_HSE06_unless_they_name_another_method": ["In r²SCAN the carrier changes its orbital on the defect between the minima. The curves keep to one orbital, so barriers beyond that change are less sure."]}, "run_times": ["HSE06 relaxation and search for lower electronic states in our DFT code, 3 runs (216 atoms): 21 to 26 s each on one H100.", "HSE06 in our DFT code: both charges' relaxations, the points of both curves, and the searches for lower electronic states (216 atoms): 195 s on one H100.", "HSE06 relaxation of the perfect supercell, and band edges in the primitive cell, in our DFT code (216 atoms): 9 s on one H200.", "HSE06 electron–phonon couplings with the band edges in our DFT code (216 atoms): 105 s on one H100.", "DD-r²SCAN in our DFT code: both charges' relaxations, the points of both curves, and the searches for lower electronic states (216 atoms): 213 s on one H100.", "DD-r²SCAN relaxation of the perfect supercell, and band edges in the primitive cell, in our DFT code (216 atoms): 15 s on one H200.", "HISS in our DFT code: both charges' relaxations, the points of both curves, and the searches for lower electronic states (216 atoms): 239 s on one H100.", "HISS relaxation of the perfect supercell, and band edges in the primitive cell, in our DFT code (216 atoms): 27 s on one H200.", "r²SCAN in our DFT code: both charges' relaxations, the points of both curves, and the searches for lower electronic states (216 atoms): 903 s on 32 vCPUs (AMD EPYC 9755).", "r²SCAN relaxation of the perfect supercell, and band edges in the primitive cell, in our DFT code (216 atoms): 27 s on 32 vCPUs (Intel Xeon)."]}